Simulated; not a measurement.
{"material": "amorphous SiO₂/largely crystalline HfO₂ with an oxide layer of 50% Bi and 50% La", "family": "dipole layers between amorphous silica and largely crystalline hafnia", "design": {"dopant": "La", "codopant": "Bi", "share": 50}, "added_cations_1e14_per_cm2": {"Bi": 3.63, "La": 3.63}, "method": "Learned potentials made this structure. NEP89 quenched the two films, and PET-MAD relaxed them, and then, with every mass set to 25 u, melted the middle of the stack at 5000 K, held it at 3200 K for 4.5 ps, cooled it to 1400 K in 9 ps and then to 100 K, and relaxed it. r²SCAN at 500 eV (PAW, Γ point, dipole correction) then relaxed it for up to 12 steps, towards 0.12 eV/Å. Atoms tagged 0 stayed where the potentials put them, and those tagged 2 moved as one body. The undoped stacks' and crystalline oxides' values were calculated beforehand in the DFT code, with the same PAW files. A threshold shift is the vacuum step of a blank, which is the same stack with a layer of HfO₂, less this stack's.", "check_against_measurements": "This method missed its check: for six elements, differences between mean shifts were 0.32 V off, where 0.25 was allowed and predicting no change gives 0.44. That supports a large change's direction, and not its size. The other quantities are unchecked. No measured shift was compared for Bi.", "limits": "There is no silicon channel, gate metal or fixed charge, and the layer was put at the interface by hand. The potentials have no explicit long-range electrostatics. PET-MAD's energies favour large dipoles more than r²SCAN's do, so it probably exaggerates differences between layers. The slab's free faces can set its gap. The melt's height is fixed by an assumed volume for each oxide, which the added thickness mostly repeats.", "note": "This is one small glass. Its step scatters from glass to glass by 0.6 to 1.2 V, depending on the layer, so only the mean of many is a prediction. A state's shares are as the DFT code divides it among the atoms, and another division would give other shares.", "zero_of_the_shifts": "The blank only adds HfO₂ to HfO₂, which should shift nothing, yet its vacuum step lies 0.26 ± 0.05 V from that of the stack with no layer, for an unknown cause. So the zero of these shifts is unsure by about that much, and those from the blank were mostly more negative than the measured ones.", "threshold_shift_of_all_cells_V": {"mean": -0.727, "standard_error": 0.077, "cells": 128, "mean_from_the_stack_with_no_layer": -0.463}, "r2SCAN": {"vacuum_step_hafnia_less_silica_eV": 0.77, "slab_gap_eV": 2.475, "highest_filled_state_shares": {"Si": 0.0, "O": 0.95, "Hf": 0.05, "Bi": 0.0, "La": 0.0}, "lowest_empty_state_shares": {"Si": 0.03, "O": 0.41, "Hf": 0.01, "Bi": 0.52, "La": 0.04}, "threshold_shift_V": -2.386, "largest_force_left_eV_per_angstrom": 0.073, "dopants": {"Bi": {"effective_coordination_number": 3.65, "oxygen_bond_angstrom": 2.186, "share_of_its_oxygens_on_Si": 0.64, "share_of_its_oxygens_on_Hf": 0.29}, "La": {"effective_coordination_number": 5.28, "oxygen_bond_angstrom": 2.41, "share_of_its_oxygens_on_Si": 0.62, "share_of_its_oxygens_on_Hf": 0.33}}, "Si_O_Si_bridges": 41, "oxygens_on_one_Si": 14, "O_O_bonds": 0}, "structure_from_the_learned_potentials": {"cell_angstrom": [10.5, 10.5, 30.0], "elements": "Si O Si O O O O O O Si O O O O Si Si O Si O Si O O O O Si O Si Si O O Si O O Si Si Si O O O Si O Si O O O Si Si Si Si O O O O O O O O O O O Si Si O O Si O O Si O O O O Hf O O O O O O O O O O O Hf Hf Hf O Hf O O O O O Hf Hf O O Hf O Hf O O O Hf O O O O Hf Hf O O Hf O O O O Hf Hf O O Hf Hf O O Hf O O Hf O O O Hf Hf O O O Hf O Hf O Hf O O O Bi La O O La O O O Bi O Bi O La La Bi O O O", "tags": "11101010110010101110000110000110000010011010110111100110111000100001110011112122211211121222111221212222121122212221211121121112211112211221222211111111111111111111", "positions_angstrom": [[6.898, 4.111, 13.504], [10.289, 1.023, 10.422], [2.866, 9.697, 11.884], [9.895, 1.526, 6.398], [6.032, 0.957, 10.779], [2.95, 8.216, 5.676], [3.396, 0.803, 11.692], [3.954, 6.67, 9.1], [3.654, 9.266, 13.207], [0.18, 2.414, 14.611], [7.539, 0.433, 5.629], [5.524, 9.154, 5.601], [0.786, 6.636, 12.329], [8.316, 4.594, 8.041], [6.426, 9.846, 11.044], [4.426, 3.384, 8.924], [4.267, 2.974, 15.029], [7.21, 4.464, 9.205], [1.771, 2.562, 10.602], [0.412, 2.685, 6.941], [1.203, 8.597, 7.587], [1.874, 0.763, 8.565], [1.94, 2.366, 6.524], [7.128, 5.765, 10.172], [8.16, 5.984, 11.407], [10.326, 4.081, 6.376], [7.068, 9.426, 6.071], [8.041, 10.284, 8.67], [0.317, 2.795, 8.57], [6.109, 2.974, 12.541], [3.172, 2.372, 11.426], [9.375, 7.399, 7.621], [2.1, 6.208, 7.17], [9.219, 7.242, 6.004], [4.06, 9.236, 6.33], [2.875, 1.327, 7.375], [0.173, 1.531, 13.231], [3.12, 4.274, 8.595], [8.546, 5.795, 5.678], [6.936, 2.179, 11.357], [2.334, 10.012, 19.198], [1.636, 7.568, 6.397], [9.618, 5.626, 10.678], [5.764, 4.244, 8.57], [8.303, 1.692, 12.049], [2.921, 3.533, 14.369], [8.265, 1.59, 6.506], [4.223, 8.297, 9.403], [0.431, 6.65, 10.754], [4.339, 3.022, 10.503], [7.877, 9.886, 10.222], [0.289, 7.352, 5.471], [3.415, 0.221, 6.331], [6.752, 0.856, 15.594], [5.584, 8.745, 10.189], [9.588, 9.929, 8.335], [7.53, 3.188, 10.185], [3.1, 8.905, 10.432], [6.025, 8.933, 19.647], [7.849, 1.303, 8.085], [10.303, 8.498, 8.384], [2.657, 5.803, 8.644], [1.525, 5.924, 9.805], [7.112, 9.356, 7.703], [8.732, 4.411, 6.497], [4.313, 8.902, 7.881], [8.168, 8.371, 5.469], [0.95, 1.645, 9.521], [1.281, 9.687, 12.125], [10.498, 8.029, 9.958], [4.19, 2.051, 8.021], [7.878, 3.098, 6.005], [2.781, 5.276, 19.604], [6.551, 9.694, 12.608], [10.014, 4.09, 19.999], [4.099, 4.37, 18.221], [0.756, 4.31, 24.53], [0.724, 9.643, 17.188], [4.258, 4.311, 24.53], [0.758, 9.56, 24.53], [9.51, 1.901, 22.52], [7.229, 3.476, 20.363], [8.157, 7.322, 12.216], [7.758, 9.558, 24.529], [9.644, 7.061, 20.104], [5.913, 3.578, 18.886], [5.973, 7.01, 20.26], [4.259, 9.559, 24.53], [2.654, 1.546, 20.372], [6.009, 9.876, 22.71], [6.006, 1.903, 22.521], [9.509, 9.876, 22.709], [2.374, 7.773, 16.478], [6.625, 3.886, 17.043], [0.29, 0.234, 18.869], [2.507, 8.409, 24.101], [4.255, 7.119, 24.468], [9.186, 4.081, 17.092], [9.509, 3.159, 24.103], [1.599, 4.955, 17.852], [4.258, 5.744, 23.0], [7.76, 4.31, 24.531], [7.76, 7.118, 24.47], [4.26, 1.869, 24.477], [8.872, 2.489, 20.561], [2.508, 4.628, 22.712], [7.812, 6.478, 20.866], [3.572, 0.055, 15.835], [9.509, 4.623, 22.708], [6.008, 3.159, 24.104], [9.509, 8.408, 24.101], [7.738, 0.699, 20.85], [0.758, 7.117, 24.474], [4.26, 0.497, 23.004], [2.502, 7.155, 22.516], [2.329, 3.486, 20.255], [0.759, 1.868, 24.476], [6.725, 1.64, 18.29], [7.828, 5.666, 17.123], [0.236, 3.61, 18.261], [2.51, 1.906, 22.522], [9.051, 6.654, 18.315], [7.802, 2.269, 16.454], [2.508, 3.161, 24.105], [10.307, 8.852, 19.548], [9.757, 1.824, 15.754], [1.844, 8.222, 18.54], [6.01, 4.627, 22.712], [6.009, 7.152, 22.518], [6.004, 0.406, 19.887], [4.402, 5.782, 20.829], [8.733, 6.338, 15.208], [0.716, 0.901, 20.791], [7.76, 0.494, 23.003], [0.758, 5.746, 23.0], [6.383, 5.745, 18.743], [6.291, 6.768, 16.258], [7.758, 1.868, 24.472], [0.76, 0.496, 23.004], [4.479, 1.978, 19.197], [7.76, 5.743, 23.001], [9.512, 7.152, 22.518], [6.008, 8.409, 24.1], [2.509, 9.88, 22.713], [6.055, 5.457, 13.774], [4.276, 0.431, 20.981], [9.789, 10.31, 12.131], [4.113, 6.082, 16.613], [1.144, 6.62, 19.981], [2.556, 5.067, 14.71], [9.97, 3.284, 11.646], [1.751, 2.56, 15.113], [2.91, 3.217, 12.765], [7.593, 3.348, 14.692], [7.044, 7.317, 14.286], [10.429, 3.938, 13.938], [0.419, 5.976, 14.44], [9.428, 1.751, 18.731], [3.51, 1.992, 17.09], [5.226, 0.605, 14.062], [1.884, 9.463, 15.341], [3.504, 7.114, 18.691], [8.086, 4.667, 12.425], [1.518, 1.884, 18.304]]}, "structure_after_r2SCAN": {"cell_angstrom": [10.5, 10.5, 30.0], "elements": "Si O Si O O O O O O Si O O O O Si Si O Si O Si O O O O Si O Si Si O O Si O O Si Si Si O O O Si O Si O O O Si Si Si Si O O O O O O O O O O O Si Si O O Si O O Si O O O O Hf O O O O O O O O O O O Hf Hf Hf O Hf O O O O O Hf Hf O O Hf O Hf O O O Hf O O O O Hf Hf O O Hf O O O O Hf Hf O O Hf Hf O O Hf O O Hf O O O Hf Hf O O O Hf O Hf O Hf O O O Bi La O O La O O O Bi O Bi O La La Bi O O O", "tags": "11101010110010101110000110000110000010011010110111100110111000100001110011112122211211121222111221212222121122212221211121121112211112211221222211111111111111111111", "positions_angstrom": [[6.951, 4.153, 13.476], [10.289, 1.016, 10.414], [2.878, 9.697, 11.836], [9.895, 1.526, 6.398], [6.059, 0.962, 10.796], [2.95, 8.216, 5.676], [3.409, 0.791, 11.631], [3.954, 6.67, 9.1], [3.696, 9.248, 13.126], [0.32, 2.461, 14.551], [7.539, 0.433, 5.629], [5.524, 9.154, 5.601], [0.787, 6.628, 12.308], [8.316, 4.594, 8.041], [6.444, 9.843, 11.03], [4.426, 3.384, 8.924], [4.412, 3.009, 14.932], [7.21, 4.465, 9.203], [1.785, 2.564, 10.577], [0.412, 2.685, 6.941], [1.203, 8.597, 7.587], [1.874, 0.763, 8.565], [1.94, 2.366, 6.524], [7.135, 5.787, 10.129], [8.189, 6.022, 11.342], [10.326, 4.081, 6.376], [7.068, 9.426, 6.071], [8.041, 10.284, 8.67], [0.317, 2.795, 8.57], [6.15, 3.016, 12.514], [3.185, 2.359, 11.392], [9.375, 7.399, 7.621], [2.1, 6.208, 7.17], [9.219, 7.242, 6.004], [4.06, 9.236, 6.33], [2.875, 1.327, 7.375], [0.275, 1.575, 13.169], [3.12, 4.274, 8.595], [8.546, 5.795, 5.678], [6.969, 2.195, 11.352], [2.56, 10.091, 19.044], [1.636, 7.568, 6.397], [9.637, 5.633, 10.613], [5.764, 4.244, 8.57], [8.339, 1.714, 12.04], [3.051, 3.564, 14.301], [8.265, 1.59, 6.506], [4.228, 8.289, 9.396], [0.441, 6.657, 10.742], [4.366, 3.005, 10.487], [7.884, 9.881, 10.212], [0.289, 7.352, 5.471], [3.415, 0.221, 6.331], [6.885, 0.928, 15.506], [5.584, 8.754, 10.178], [9.588, 9.929, 8.335], [7.544, 3.187, 10.162], [3.089, 8.902, 10.386], [6.318, 9.037, 19.526], [7.849, 1.303, 8.085], [10.303, 8.498, 8.384], [2.657, 5.803, 8.644], [1.535, 5.925, 9.798], [7.112, 9.356, 7.703], [8.732, 4.411, 6.497], [4.313, 8.902, 7.881], [8.168, 8.371, 5.469], [0.943, 1.64, 9.521], [1.295, 9.684, 12.08], [10.513, 8.035, 9.944], [4.19, 2.051, 8.021], [7.878, 3.098, 6.005], [3.031, 5.371, 19.465], [6.602, 9.675, 12.585], [10.27, 4.195, 19.797], [4.344, 4.469, 18.081], [1.029, 4.432, 24.375], [0.934, 9.741, 17.056], [4.53, 4.432, 24.376], [1.03, 9.681, 24.376], [9.782, 2.022, 22.366], [7.514, 3.568, 20.226], [8.208, 7.387, 12.094], [8.03, 9.68, 24.375], [9.897, 7.139, 19.965], [6.145, 3.694, 18.804], [6.236, 7.119, 20.144], [4.531, 9.68, 24.376], [2.902, 1.645, 20.259], [6.281, 9.998, 22.556], [6.279, 2.025, 22.366], [9.781, 9.997, 22.555], [2.484, 7.792, 16.288], [6.871, 3.964, 16.965], [0.511, 0.328, 18.743], [2.78, 8.53, 23.946], [4.527, 7.24, 24.313], [9.436, 4.204, 16.869], [9.781, 3.281, 23.948], [1.854, 5.007, 17.669], [4.531, 5.865, 22.846], [8.033, 4.431, 24.376], [8.033, 7.239, 24.316], [4.532, 1.99, 24.323], [9.157, 2.595, 20.421], [2.78, 4.749, 22.557], [8.072, 6.569, 20.714], [3.709, 0.088, 15.712], [9.781, 4.745, 22.553], [6.281, 3.28, 23.949], [9.781, 8.529, 23.947], [8.035, 0.799, 20.691], [1.03, 7.239, 24.32], [4.532, 0.618, 22.85], [2.775, 7.276, 22.362], [2.61, 3.583, 20.112], [1.031, 1.99, 24.322], [6.953, 1.709, 18.173], [8.033, 5.759, 17.026], [0.46, 3.692, 18.061], [2.782, 2.028, 22.368], [9.305, 6.745, 18.16], [7.978, 2.316, 16.393], [2.78, 3.282, 23.95], [10.547, 8.928, 19.398], [9.909, 1.845, 15.684], [2.053, 8.304, 18.388], [6.282, 4.748, 22.558], [6.281, 7.273, 22.364], [6.273, 0.503, 19.787], [4.666, 5.873, 20.659], [8.871, 6.431, 15.052], [0.95, 1.015, 20.638], [8.032, 0.615, 22.848], [1.03, 5.867, 22.846], [6.647, 5.824, 18.637], [6.479, 6.877, 16.188], [8.031, 1.989, 24.318], [1.032, 0.618, 22.849], [4.732, 2.091, 19.092], [8.033, 5.864, 22.846], [9.784, 7.273, 22.364], [6.28, 8.53, 23.946], [2.782, 10.001, 22.559], [6.108, 5.492, 13.783], [4.523, 0.507, 20.825], [9.817, 10.357, 12.175], [4.276, 6.105, 16.448], [1.392, 6.695, 19.811], [2.72, 5.102, 14.61], [10.004, 3.331, 11.652], [1.888, 2.6, 15.053], [2.971, 3.23, 12.708], [7.728, 3.386, 14.602], [7.145, 7.375, 14.208], [10.551, 3.975, 13.885], [0.551, 6.015, 14.458], [9.656, 1.859, 18.561], [3.737, 2.019, 17.024], [5.336, 0.621, 14.03], [2.002, 9.512, 15.205], [3.715, 7.199, 18.502], [8.109, 4.721, 12.368], [1.745, 1.968, 18.167]]}, "run_times": ["melt and quench of 2 cells with the learned potential PET-MAD, 64 runs (164 atoms): 2,328 to 7,603 s each on 4 vCPUs (AMD EPYC, Intel Xeon).", "r²SCAN relaxation, 128 runs (164 atoms): 131 to 1,027 s each on 16 vCPUs (AMD EPYC, Intel Xeon).", "HSE06 single point, 4 runs (164 atoms): 417 to 1,067 s each on 16 vCPUs (AMD EPYC, Intel Xeon)."]}